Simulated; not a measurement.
{"formula": "Sm2Fe2O3Se2", "space_group": "I4/mmm", "property": "altermagnetism and spin splitting", "method": {"name": "r²SCAN", "program": "our DFT code", "known_error": "Its classing of a given order agreed with a second analysis for all 137 antiferromagnets in our tests, so it is as sure as the calculated order and structure."}, "notes": ["In the calculated order, spins are opposed in half of the Fe–Fe pairs at 2.82 Å and in half at 3.98 Å. The real crystal's pattern can be another.", "The class leaves out the moments of the 4f electrons that are held in the core, and so holds only while those have no order of their own.", "The remaining notes are on the crystal's structure and ground state.", "Sm is calculated as trivalent, with its 4f electrons held in the core, so their moment and levels are left out. Its PAW file is pslibrary's, regenerated with an added f projector that was set by agreement with VASP.", "Sm's empty 4f level may really lie below the conduction band, and narrow the gap.", "r²SCAN can choose the wrong magnetic order, or give one to a crystal that really has none.", "r²SCAN puts the magnetic metals Cr, Fe and Co too low in energy beside many of their compounds, so this crystal's energy above the hull may be too high."], "caution": "The crystal's structure or ground state is in some doubt; see the notes after the results.", "values": {"is_altermagnet_without_4f_moments": false, "largest_spin_moment_within_a_sphere_without_4f_moments_μB": 3.17, "best_other_order_less_best_altermagnet_meV_per_magnetic_atom": -37}, "structure": {"cell": {"a": 3.985, "c": 18.636}, "sites": [["Sm", "4e", 0, 0, 0.1881], ["Fe", "4c", 0, 0.5, 0], ["O", "2a", 0, 0, 0], ["O", "4d", 0, 0.5, 0.25], ["Se", "4e", 0, 0, 0.4014]], "relaxed_in": "r²SCAN", "starting_structure": "a calculated one from the Materials Project"}, "ground_state": {"method": "r²SCAN", "program": "our DFT code", "energy_above_hull_meV_per_atom": 57, "magnetic_order_without_4f_moments": "antiferromagnetic"}, "notes_on_the_results": {"notes": ["It isn't an altermagnet, since a translation takes one spin's atoms to the other's, which makes the two spins' bands the same at every k-point. Of the orders that were searched, the best altermagnet lies 37 meV per Fe higher. That compares the best order of each sort on the structure and k-points of the search's rougher runs, and so leaves out what each gains by relaxing.", "The remaining notes are on the crystal's structure and ground state.", "Without a U, the gap in r²SCAN of a compound with moments on an open d shell can be several times too narrow."]}}